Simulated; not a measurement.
{"material": "amorphous SiO₂/largely crystalline HfO₂ with an oxide layer of 75% P and 25% Zr", "family": "dipole layers between amorphous silica and largely crystalline hafnia", "design": {"dopant": "Zr", "codopant": "P", "share": 75}, "added_cations_1e14_per_cm2": {"P": 5.44, "Zr": 1.81}, "method": "Learned potentials made this structure. NEP89 quenched the two films, and PET-MAD relaxed them, and then, with every mass set to 25 u, melted the middle of the stack at 5000 K, held it at 3200 K for 4.5 ps, cooled it to 1400 K in 9 ps and then to 100 K, and relaxed it. r²SCAN in our DFT code at 500 eV (PAW, Γ point, dipole correction) then relaxed it for up to 12 steps, towards 0.12 eV/Å. Atoms tagged 0 stayed where the potentials put them, and those tagged 2 moved as one body. The undoped stacks' and crystalline oxides' values were calculated beforehand in our DFT code, with the same PAW files. A threshold shift is the vacuum step of a blank, which is the same stack with a layer of HfO₂, less this stack's. In trials with P alone, no chain of bonds joined the silica to the hafnia in 3 of 16 cells. The shift of such a cell is that of two separate faces with the oxide between them, and not of a bonded gate stack.", "check_against_measurements": {"summary": "This method missed its check against measured shifts twice. At first, against the stack with no layer, only three of La, Al, Y, Mg and Sc had the right sign, where four were asked. The blank was brought in after that, and Ti, Ta, Sr and three lanthanides were tried, the last with Y standing in for them in the melt. Differences between layers were then 0.32 V off (root mean square), where 0.25 was allowed and predicting no change gives 0.44. Against the blank, ten of the 11 shifts were too negative, and two of the three measured as positive weren't reproduced. The most negative shift was about twice the largest reported for it, and for the four new elements with negative measured shifts, differences were no better than predicting none. So the check supports a large change's direction, and not its size. Most measured doses are unknown, and two values are inferred from abstracts. The other elements, and the gap, thickness and energy, are unchecked.", "properties": {"threshold shift": {"bar": "missed, with differences between layers 0.32 V off, where 0.25 was allowed and predicting no change gives 0.44, and two of three measured positive shifts not reproduced", "least_change_taken_as_resolved": "0.75 V"}}}, "limits": "There is no silicon channel, gate metal or fixed charge, and the layer was put at the interface by hand. The potentials have no explicit long-range electrostatics. PET-MAD's energies favour large dipoles more than r²SCAN's do, so it probably exaggerates differences between layers. The slab's free faces can set its gap. The melt's height is fixed by an assumed volume for each oxide, which the added thickness mostly repeats.", "zero_of_the_shifts": "The blank only adds HfO₂ to HfO₂, which should shift nothing, yet its vacuum step lies 0.26 ± 0.05 V from that of the stack with no layer, for an unknown cause. So the zero of these shifts is unsure by about that much, and those from the blank were mostly more negative than the measured ones.", "cells": 128, "threshold_shift_V": {"mean": -0.471, "standard_error": 0.108}, "added_thickness_angstrom": {"mean": 3.616, "standard_error": 0.031}, "slab_gap_r2SCAN_plus_HSE06_opening_eV": {"mean": 4.783, "standard_error": 0.067}, "energy_per_cation_from_crystalline_oxide_eV": {"mean": -0.534, "standard_error": 0.032}, "single_cells_shifts_V": [-0.64, -0.88, -0.96, -0.28, 0.8, 1.17, 0.51, 0.17, -0.97, -1.21, 0.05, -0.63, -1.76, -1.45, 0.53, 0.18, -1.56, -0.47, 1.12, -0.43, -3.24, -2.21, 2.63, 0.96, 0.3, -1.28, -0.81, -2.68, 2.08, 0.92, 2.94, -0.7, -1.82, 0.07, 0.87, -1.6, -0.36, -0.74, -0.86, -0.57, 0.14, -0.31, -0.81, -2.1, -1.48, 0.26, -1.12, 1.1, 0.14, -0.23, -0.66, -1.63, -3.2, -0.01, 0.5, 0.77, -1.28, -1.51, 1.78, -1.99, 0.06, -1.8, 0.32, -0.6, 1.01, -1.21, -0.36, -0.6, -0.41, -0.92, 1.77, -0.62, 0.22, 0.3, 1.37, -1.43, -2.6, -2.04, -2.79, 0.06, -1.43, -0.82, 0.0, -1.23, -1.37, -0.48, -0.46, -1.65, -1.55, -3.2, -0.03, -1.37, -0.07, -2.28, -0.29, -0.17, -2.42, 0.2, -1.77, 1.18, -3.18, -0.23, -0.05, -0.18, -0.45, -1.35, 0.17, 1.07, -1.06, -1.87, -0.36, -0.29, -1.41, 0.08, 1.66, 0.14, -0.64, -1.37, 0.44, -0.79, -0.06, 0.58, 2.05, 0.91, -1.21, 1.54, -0.01, -0.47], "report": "Means over 128 cells, each ± its standard error. Learned potentials melted, quenched and relaxed them, and r²SCAN relaxed their middles further.\nThreshold shift from the blank: −0.47 ± 0.11 V. Single cells scatter by 1.22 V, with quartiles of −1.35, −0.45 and +0.19 V.\nThat is a dipole of −0.17 ± 0.04 D for each added cation, counted positive where the hafnia's side is positive.\nFrom the stack with no layer, the shift would be −0.21 ± 0.11 V. The check against measurements didn't settle which zero is better.\nFormal ionic charges on the same atoms, with no electronic screening, would give −1.34 ± 0.34 V from the blank.\nIn 4 of the cells, HSE06 at fixed atoms moves the shift by −0.04 ± 0.02 V. That isn't included.\nNo measured shift was compared for P.\nNo measured shift was compared for Zr.\nP: effective coordination number 3.9, with P–O bonds of 1.54 Å. Of its oxygens, 15% also bind Si and 57% Hf. Its depths have a standard deviation of 1.9 Å.\nZr: effective coordination number 4.9, with Zr–O bonds of 2.05 Å. Of its oxygens, 20% also bind Si and 41% Hf. Its depths have a standard deviation of 1.9 Å.\nAgainst the stack with no layer, Si–O–Si bridges change by +1.0 ± 0.2 a cell, and oxygens on just one Si by −1.9 ± 0.4. Against the blank, whose HfO₂ itself opens about two bridges, they change by +3.0 ± 0.2 and −6.0 ± 0.3.\nThickness added to the stack with no layer: +3.62 ± 0.03 Å. The melt was held 3.49 Å taller, by an assumed 48.1 Å³ for each added cation with its oxygen, so this thickness mostly repeats an input.\nGap of the whole slab: 4.78 ± 0.07 eV, against 5.09 in the blank. It is r²SCAN's mean of 3.69 eV, plus the 1.10 eV that HSE06 adds in 4 of the cells.\nIn r²SCAN the highest filled state lies 95% on O, with 38% in the two unmelted outer layers. In r²SCAN the lowest empty state lies 42% on O, 40% on Hf, 13% on Zr, with 52% in the two unmelted outer layers. A state's shares are as our DFT code divides it among the atoms, and another division would give other shares.\nEnergy to take in a cation from P₂O₅ (space group 62, relaxed in r²SCAN in VASP) and ZrO₂ (space group 14, relaxed in r²SCAN in VASP): −0.53 ± 0.03 eV. It includes what the fast quench leaves in the glass.\nIn trials with P alone, no chain of bonds joined the silica to the hafnia in 3 of 16 cells. The shift of such a cell is that of two separate faces with the oxide between them, and not of a bonded gate stack.\nr²SCAN's root mean square force on the melted atoms was 0.26 eV/Å before it relaxed them. The largest force left in a cell has a median of 0.10 eV/Å, and is at most 1.79.", "run_times": ["melt and quench of 2 cells with the learned potential PET-MAD, 64 runs (171 atoms): 2,041 to 5,690 s each on 4 vCPUs (AMD EPYC, Intel Xeon).", "r²SCAN relaxation in our DFT code, 128 runs (171 atoms): 149 to 889 s each on 16 vCPUs (AMD EPYC, Intel Xeon).", "HSE06 single point in our DFT code, 4 runs (171 atoms): 454 to 640 s each on 16 vCPUs (AMD EPYC, Intel Xeon)."]}